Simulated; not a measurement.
{"formula": "Li3FeN2", "space_group": "Ibam", "property": "dielectric response", "method": {"name": "r²SCAN finite displacements for the vibrations and the Born charges, by forces and Berry phases, and HSE06 perturbation theory for the electronic permittivity, at 0 K, in its magnetic order and averaged over that order's domains", "program": "dft", "known_error": "In our tests of this method on magnetic insulators in which HSE06 gave a value, most of them with a U, the electronic permittivity was typically 5% from the measured one (12 crystals, whose mean errors reached 10%), and the static one typically 7% (15, many measured at room temperature, whose mean errors reached 21%)."}, "notes": ["Perturbation theory here doesn't take r²SCAN with spin, so the electronic permittivity is HSE06's, on the same structure.", "The indices and the reflectance, at normal incidence, hold well below the gap and above the vibrations, and the polarisability is by Clausius and Mossotti's relation. A single permittivity is a mean over directions, and the single index and the reflectance follow from the mean electronic permittivity. The principal indices are listed lowest first, and the birefringence is their spread.", "Tensors have x along a and y in the plane of a and b, and a Born tensor is that of the atom at its site's listed position, with a row for each direction of the field. An element's sites are numbered in the structure's order.", "The listed frequencies are harmonic, at Γ and transverse, with each degenerate set given once. Stability away from Γ wasn't calculated.", "The remaining notes are on the crystal's structure and ground state.", "r²SCAN can choose the wrong magnetic order, or give one to a crystal that really has none."], "caution": "The crystal's structure or ground state is in some doubt; see the notes after the results.", "values": {"static_permittivity": 10.6, "electronic_permittivity": 5.55, "ionic_permittivity": 5.07, "refractive_index": 2.36, "principal_refractive_indices": [2.176, 2.192, 2.669], "birefringence": 0.493, "reflectance_below_the_gap": 0.163, "electronic_polarisability_Å3_per_formula_unit": 7.92, "static_permittivity_tensor": [[10.7, 0, 0], [0, 9.72, 0], [0, 0, 11.5]], "electronic_permittivity_tensor": [[4.81, 0, 0], [0, 4.73, 0], [0, 0, 7.13]], "born_charges_e": [{"site": "Li1", "mean": 0.81, "tensor": [[1.33, 0, 0], [0, 0.34, 0], [0, 0, 0.75]]}, {"site": "Li2", "mean": 1.04, "tensor": [[0.91, 0, 0.34], [0, 1.39, 0], [0.04, 0, 0.83]]}, {"site": "Fe", "mean": 1.24, "tensor": [[1.18, 0, 0], [0, 1.13, 0], [0, 0, 1.4]]}, {"site": "N", "mean": -2.07, "tensor": [[-2.17, 0.84, 0], [0.78, -2.12, 0], [0, 0, -1.91]]}], "infrared_active_frequencies_cm-1": [170, 214, 219, 223, 359, 400, 443, 461, 489, 496, 586, 603, 635], "permittivity_that_each_adds": [0.15, 0.02, 0.5, 0.16, 0.06, 0.02, 0.13, 1.11, 1.2, 1.47, 0.21, 0.02, 0.0], "other_optical_frequencies_cm-1": [165, 174, 196, 341, 364, 387, 449, 451, 452, 470, 478, 483, 490, 499, 504, 523, 557, 559, 598, 661], "highest_polar_longitudinal_frequency_cm-1": 714}, "structure": {"cell": {"a": 4.828, "b": 9.579, "c": 4.758}, "sites": [["Li", "4a", 0, 0, 0.25], ["Li", "8g", 0, 0.2409, 0.25], ["Fe", "4b", 0.5, 0, 0.25], ["N", "8j", 0.2253, 0.3851, 0]], "relaxed_in": "r²SCAN", "starting_structure": "a calculated one from the Materials Project"}, "ground_state": {"method": "r²SCAN", "program": "dft", "energy_above_hull_meV_per_atom": 0, "magnetic_order": "antiferromagnetic"}, "notes_on_the_results": {"notes": ["Of the 5.07 that the ions add to the mean permittivity, 1.47 comes from the vibration at 496 cm⁻¹ (kinetic energy 63% N and 32% Li), 1.20 from that at 489 cm⁻¹ (57% N, 31% Li and 11% Fe) and 1.11 from that at 461 cm⁻¹ (70% N, 19% Li and 11% Fe). The lowest vibration that adds 0.1 or more is at 170 cm⁻¹ (98% Li), and adds 0.15. The polar vibrations' mean frequency, weighted by what each adds and taken over inverse squares, is 367 cm⁻¹.", "The lowest optical vibration's kinetic energy is 73% Fe and 25% Li, and the highest one's 100% N.", "The structure's symmetry forbids piezoelectricity.", "For comparison, the crystal was relaxed again and calculated wholly in PBEsol, with a U of 3.5 eV on Fe. Its volume there is 0.8% larger. Its gap on the k-mesh is then 1.96 eV. That gives a mean electronic permittivity of 6.81 and a static one of 12.1, with the lowest vibration at 154 cm⁻¹. That relaxation, and any run in PBEsol with phonons or Berry phases, count in this record's times, but not in its values.", "The remaining notes are on the crystal's structure and ground state.", "The crystal's relaxation began in space group C2/m with 12 atoms in the primitive cell, and ended within 0.03 Å of the higher symmetry of space group Ibam.", "Without a U, the gap in r²SCAN of a compound with moments on an open d shell can be several times too narrow."]}, "run_times": {"this_property": ["r²SCAN finite-difference Γ-point phonons with their ground state (24 atoms, 81 k-points, spin-polarised): 2.8 min on 16 vCPUs (AMD EPYC).", "r²SCAN single point with Berry-phase polarisation, 21 runs (24 atoms, 6×6×6 k-mesh, spin-polarised): 10 to 47 s each on 16 vCPUs (AMD EPYC), summing to 11 min.", "HSE06 single point (24 atoms, 24 k-points, spin-polarised): 19 s on 16 vCPUs (AMD EPYC).", "HSE06 DFPT permittivity and Born charges with their ground state (24 atoms, 24 k-points, further k-points of its own for the field's response, spin-polarised): 3.2 min on 32 vCPUs (AMD EPYC).", "PBEsol+U single point (24 atoms, 48 k-points, spin-polarised): 10 s on 4 vCPUs (AMD EPYC).", "PBEsol+U single point (24 atoms, 192 k-points, spin-polarised): 9 s on 16 vCPUs (AMD EPYC).", "PBEsol+U relaxation (24 atoms, 48 k-points, spin-polarised, 6 steps): 10 s on 16 vCPUs (AMD EPYC).", "PBEsol+U single point with band energies, 3 runs (24 atoms, 192 k-points, spin-polarised): from 11 s (bands at 15 k-points) to 16 s (bands at 45 k-points) on 16 vCPUs (AMD EPYC), summing to 43 s.", "PBEsol+U DFPT Γ-point phonons, permittivity and Born charges with their ground state (24 atoms, 81 k-points, further k-points of its own for the field's response, spin-polarised): 72 s on 16 vCPUs (AMD EPYC).", "Together these used 6.2 vCPU-hours."]}}